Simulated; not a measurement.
{"formula": "Cs2AgSbCl6", "space_group": "Fm-3m", "property": "relaxed structure and ground state", "method": {"name": "r²SCAN0", "program": "dft", "in_general": "The crystal is relaxed with density functional theory in a plane-wave PAW code, using r²SCAN0, a hybrid of r²SCAN with a quarter of exact exchange, with spin. DFT starts from a learned potential's guess (PET-MAD or PET-OMat) where that lies near the starting structure, and from the starting structure too where the guess goes far. A few collinear magnetic orders are tried wherever a moment survives, and the relaxation keeps the starting symmetry unless such an order lowers it. All this is at 0 K, for perfectly ordered crystals, without zero-point energy, spin–orbit coupling, a Hubbard U or long-range dispersion forces. Here r²SCAN relaxes each crystal first and searches its magnetic orders. r²SCAN0 then relaxes it again on a coarser k-mesh, and its energy is corrected to the usual mesh by the change that r²SCAN shows between the two. In HSE06, where we tested it, that leaves an error of about 2 meV per atom in an insulator, and up to 20 in a metal. Where both functionals give a crystal no moments and a gap of over 0.15 eV, and r²SCAN shows that the coarser mesh displaces its structure, that is corrected in the same way.", "caveats": ["Here k is in the reciprocal axes of the conventional cell. r²SCAN0 is meant for wide gaps. In our tests, those that it put under 5 eV were 0.8 eV too wide on average."]}, "structure": {"cell": {"a": 10.699}, "sites": [["Cs", "8c", 0.25, 0.25, 0.25], ["Ag", "4a", 0, 0, 0], ["Sb", "4b", 0.5, 0.5, 0.5], ["Cl", "24e", 0.2536, 0, 0]], "relaxed_in": "r²SCAN0", "starting_structure": "a measured one from the Crystallography Open Database", "before_relaxation": {"space_group": "Fm-3m", "cell": {"a": 10.664}, "sites": [["Cs", "8c", 0.25, 0.25, 0.25], ["Ag", "4a", 0, 0, 0], ["Sb", "4b", 0.5, 0.5, 0.5], ["Cl", "24e", 0.2537, 0, 0]]}}, "values": {"volume_Å3_per_atom": 30.62, "density_g_per_cm3": 3.84, "formation_energy_eV_per_atom": -1.53, "band_gap_eV": 3.1, "least_direct_gap_eV": 4.18, "magnetic_order": "none"}, "measured": ["Measured at 213 K: a = 10.664 Å (Tran et al., Materials Horizons, 2017; COD 1546185). The relaxed volume is 1.0% larger. In the measured cell, the relaxed fractional coordinates put every atom within 0.01 Å of its measured place."], "notes_on_the_results": {"notes": ["Relaxed Cs₂AgSbCl₆: space group Fm-3m, 10 atoms in the primitive cell, 30.62 Å³ per atom, 3.84 g/cm³", "Neighbours: Cs has 12 Cl at 3.78 Å [CsCl₁₂ cuboctahedron]. Ag has 6 Cl at 2.71 Å [AgCl₆ octahedron]. Sb has 6 Cl at 2.64 Å [SbCl₆ octahedron]. Cl has 1 Sb at 2.64 Å, 1 Ag at 2.71 Å (Sb–Cl–Ag 180°) and 4 Cs at 3.78 Å.", "Formation energy: −1.530 eV per atom, from bcc Cs (space group Im-3m), fcc Ag (space group Fm-3m), rhombohedral Sb (space group R-3m) and Cl₂ molecules.", "Magnetism: no moments.", "r²SCAN had relaxed the crystal to 30.71 Å³ per atom.", "Band gap (r²SCAN0): 3.10 eV, indirect, from X to L. The least direct gap is 4.18 eV, at a point near k = (0.76, 0.5, 0.24). On this structure r²SCAN's gap is 1.66 eV, and its least direct gap is 2.68 eV. Here k is in the reciprocal axes of the conventional cell. r²SCAN0 is meant for wide gaps. In our tests, those that it put under 5 eV were 0.8 eV too wide on average."]}, "run_times": {"this_calculation": ["r²SCAN single point, 4 runs (10 atoms): from 4 s (16 k-points) to 9 s (3×3×3 k-mesh, spin-polarised) on 4 vCPUs, summing to 25 s.", "r²SCAN relaxation (10 atoms, 3×3×3 k-mesh, 3 steps): 8 s on 4 vCPUs (Intel Xeon).", "r²SCAN0 relaxation (10 atoms, 16 k-points, 4 steps): 28 s on 16 vCPUs (AMD EPYC).", "r²SCAN single point with band energies, 4 runs (10 atoms, 3×3×3 k-mesh): from 7 s (bands at 22 k-points) to 10 s (bands at 14 k-points) on 4 vCPUs, summing to 32 s.", "r²SCAN0 single point with band energies (10 atoms, 3×3×3 k-mesh, bands at 3 k-points): 12 s on 16 vCPUs (AMD EPYC).", "Together these used 15 vCPU-minutes."]}}